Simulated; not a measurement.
{"step": "AlH(CH3)2Br* + TiBr3* → Al(CH3)2Br* + TiHBr3*", "face": "γ-TiAl(110)", "about": "Part of a network of reactions for the thermal atomic layer deposition of TiAl on itself. The slab was cut from the crystal at rev-vdW-DF2's lattice (a = 2.808, c = 4.064 Å), and is 8.4 Å thick, with its lowest 57% of atoms held and Al outermost. Its indices are those of the usual four-atom cell, whose a is √2 times that one. In rev-vdW-DF2 it had the lowest surface energy, by only 1 to 3%, of 8 endings of 5 low-index faces that aren't polar, each in its smallest cell, at chemical potentials midway between those of the film's equilibria with its two neighbouring solids. In rev-vdW-DF2's tests of this slab with Cl, CO and an adatom, a finer k-mesh than the energies' moved an energy of adsorption by up to 0.02 eV (1.3%), a wider cell (where the site was the same) by 0.02 eV (1.4%), and more held layers by 0.09 eV (6.0%), where the percentages are of those energies' mean size. The film is taken to be this form of the crystal, though it may grow in another, or be amorphous. The clean slab has no moment in rev-vdW-DF2, but r²SCAN+rVV10 has a magnetic state that is 5 meV an atom lower, which isn't used.", "method": "Plane-wave PAW DFT in our DFT code. rev-vdW-DF2 made the structures and vibrations, from starts that learned potentials proposed, and r²SCAN+rVV10, optB88-vdW and RPBE are single points on those structures. optB88-vdW is close kin to rev-vdW-DF2, so their agreement shows little, and RPBE has no dispersion, so it binds large fragments too weakly. A star marks what is adsorbed. Each fragment is alone in its cell on a clean face, where a film that grows is crowded and rough. Energies are electronic, with no zero-point energy unless they say so. The slab is Al48Ti36, with its lowest 48 atoms held, in a cell of 1.37 nm² by 25 Å, with a dipole correction. Its k-mesh is 2×2 shifted for structures and 3×3 for energies, which are extrapolated from a Gaussian smearing of 0.2 eV. Each energy had a search for lower electronic states. rev-vdW-DF2's also tested for a magnet, and the other methods have spin only where it found one. Wavenumbers are with the slab held still, so by the reduced mass the stretch of a bond to one of its atoms is too low, by up to about half where that atom is much the lighter. Reactants and products are each at their lowest found, and apart, from runs that aren't among those timed here. Atoms count as bonded within 1.22 times the sum of their covalent radii plus 0.1 Å, and hollows of different stacking aren't told apart.", "search": "The learned potential PET-MAD began 36 scans and 80 guesses with the bonds half made, and refined the lowest. Another learned potential climbed from 32 copies of the lowest tops. A second search began from a low pose of AlH(CH3)2Br* that DFT had relaxed. DFT tried 1 of the lowest paths, and a lower one may exist. Moves between sites and conformers are taken to be faster than the step. One calculator jumped between all these structures, which is the likely cause of any warning on its trajectory's energy.", "known_errors": ["Against 15 barriers of small molecules on Ru, Rh, Ir and NiAl, derived from measurements (three are those of functionals that match molecular beams, one of them RPBE), the mean absolute error was 0.41 eV (46% of the mean size) in rev-vdW-DF2, 0.50 (55%) in r²SCAN+rVV10, 0.35 (39%) in optB88-vdW and 0.16 (18%) in RPBE. On average rev-vdW-DF2 put the 7 from the gas 0.56 eV (77%) too low, the 5 splittings on the surface 0.29 eV (31%) too low and the 3 recombinations 0.28 eV (22%) too high. In rev-vdW-DF2, 29 differences between them of over 0.2 eV (0.87 on average) were 58% off, and 86% had the right sign. So rev-vdW-DF2 missed our pass mark (0.2 eV and 25%, with differences under 50% off and 85% right in sign). RPBE met it. Trends between faces are barely tested. No measured case had a halogen, a precursor or a large ligand, or was on Mo or a silicide.", "In all 26 whole reactions that were checked against tabulated enthalpies (of metal halides, carbonyls and RuO₄), all four methods put the way from the gaseous precursor to the film too far uphill, by a mean 1.6 to 1.9 eV a molecule (47% to 57% of the mean size). Their spread doesn't show this error, and how it's shared among the steps is unknown.", "A random 162 steps were searched again on PET-MAD alone, about three times as hard and from another seed. In rev-vdW-DF2 its top was over 0.1 eV lower (about 14% of a typical barrier) in 24, and that much higher in 11. Only 10 of the lower ones were converged saddles that lead to the products, and those were at most 0.5 eV lower.", "As a test of the program alone, VASP made r²SCAN+rVV10 single points on the same structures for 1099 steps of smaller fragments without spin. Its barriers differed from our DFT code's by a mean 0.004 eV (0.6% of their mean size), and by at most 0.03."], "outcome": "On the lowest proposed path DFT couldn't converge this step's saddle, so the barrier is only an estimate, which may be too high or too low. The top is no stationary point: DFT relaxed it with its reacting coordinates held where PET-MAD's path was highest, and with springs on any other bond within the adsorbate that was about to part. Its distances from the slab were held too, as a first relaxation slid away from that point or was otherwise unsound. ", "reaction_energy_eV": {"rev-vdW-DF2": -0.43, "r²SCAN+rVV10": -0.41, "optB88-vdW": -0.48, "RPBE": -0.5, "range": "0.09 eV, 20% of their mean size (0.07 eV without RPBE)", "signs": "agree"}, "in_rev-vdW-DF2": {"apart": {"AlH(CH3)2Br*": "Al to 4 Al and 1 Ti; C to 1 Al (×2); H to 2 Ti", "TiBr3*": "Ti to 4 Al and 1 Ti; Br to 1 Al (×3)", "Al(CH3)2Br*": "Al to 4 Al and 1 Ti; Br to 1 Al; C to 1 Al", "TiHBr3*": "Ti to 4 Al and 1 Ti; Br to 1 Al (×3); H to 1 Al"}, "at_the_top": {"bonds_to_the_slab_Å": {"Al1–Al(s)": [2.6, 2.77, 2.92, 3.15], "Al1–Ti(s)": [2.78], "Br2–Al(s)": [2.69], "C3–Al(s)": [2.27], "H11–Ti(s)": [1.89], "H11–Al(s)": [2.02], "Ti12–Ti(s)": [2.74], "Ti12–Al(s)": [2.82, 2.85, 3.0, 3.06], "Br13–Al(s)": [2.58], "Br14–Al(s)": [2.58]}, "own_bonds_Å": {"Al1–Br2": 2.52, "Al1–C3": 2.11, "Al1–C7": 2.03, "H11–Ti12": 2.08, "Ti12–Br13": 2.58, "Ti12–Br14": 2.56, "Ti12–Br15": 2.45}, "bader_charge_e": -2.36, "bader_charges_e": {"Al1": 1.44, "Br2": -0.79, "C3": -0.91, "C7": -0.77, "Ti12": 1.2, "Br13": -0.68, "Br14": -0.68, "Br15": -0.57}, "work_function_eV": {"clean": 4.29, "with_it": 4.66}, "d_band_centre_of_the_bonded_atoms_when_clean_eV": 1.13, "largest_move_of_a_slab_atom_Å": 0.24, "wavenumbers_cm-1": "21 36 42 53 56 65 72 85 91 97 107 116 122 126 155 159 190 202 206 232 243 255 257 292 422 444 541 550 557 620 621 643 1207 1223 1239 1347 1366 1391 1396 2848 2887 2922 2963 2985 3029", "structure_Å": "Al1 0.00 0.00 1.45; Br2 0.77 -2.16 2.50; C3 1.56 1.06 2.40; H4 1.71 0.29 3.18; H5 1.03 1.92 2.82; H6 2.60 1.43 2.22; C7 -1.64 0.45 2.55; H8 -2.52 1.07 2.25; H9 -1.25 1.00 3.43; H10 -2.07 -0.51 2.89; H11 -0.50 3.16 0.66; Ti12 -0.14 5.06 1.43; Br13 -2.20 4.13 2.69; Br14 2.07 4.43 2.57; Br15 -0.21 7.17 2.67; Ti(s) -0.09 -0.30 -1.31; Al(s) 2.00 1.06 0.17; Al(s) -2.19 1.00 0.08; Al(s) 1.87 -1.77 0.08; Al(s) -2.14 -1.76 -0.06; Ti(s) -0.13 2.54 -1.09; Al(s) -2.33 3.85 0.13; Ti(s) -0.10 5.28 -1.30; Al(s) 2.07 3.91 0.05; Al(s) 1.97 6.69 -0.06; Al(s) -2.20 6.65 -0.06"}}, "doubts": ["Some of these results are doubtful; see the notes after them."], "notes_on_the_results": {"doubts": ["AlH(CH3)2Br* is 0.21 eV higher in rev-vdW-DF2 in the lowest pose found with no bond past the usual limit.", "TiBr3* has a moment, but r²SCAN+rVV10 would make the whole slab a magnet. So that method ran without spin, and its energy includes rev-vdW-DF2's change with spin, of -0.00 eV.", "TiBr3* has a moment in RPBE that differs from rev-vdW-DF2's by over 2 μB, so that energy may include the slab's own magnetism."]}, "run_times": ["a search for a fragment's poses with the learned potential PET-MAD (95 atoms): 565 s on 16 vCPUs (AMD EPYC).", "a search for a step's saddles with the learned potential PET-MAD, 2 runs (99 atoms): 5,337 to 5,639 s each on 16 vCPUs (Intel Xeon).", "rev-vdW-DF2 search for a saddle and its ends in our DFT code, with the learned potential PET-MAD choosing the steps, 2 runs (99 atoms): 1,245 to 1,629 s each on 16 vCPUs (AMD EPYC).", "rev-vdW-DF2 relaxation of a slab in our DFT code (84 atoms): 24 s on 16 vCPUs (AMD EPYC).", "rev-vdW-DF2 single point on a slab in our DFT code, with a search for lower electronic states, 3 runs (84 to 99 atoms): 22 to 288 s each on 16 vCPUs (AMD EPYC).", "r²SCAN+rVV10 single point on a slab in our DFT code, with a search for lower electronic states, 2 runs (84 to 99 atoms): 85 to 222 s each on 16 vCPUs (AMD EPYC, Intel Xeon).", "optB88-vdW single point on a slab in our DFT code, with a search for lower electronic states, 2 runs (84 to 99 atoms): 35 to 235 s each on 16 vCPUs (AMD EPYC, Intel Xeon).", "RPBE single point on a slab in our DFT code, with a search for lower electronic states, 2 runs (84 to 99 atoms): 26 to 37 s each on 16 vCPUs (AMD EPYC).", "searches for saddles and their ends with a learned potential, and not DFT (99 atoms): 29 s on one shared H100.", "rev-vdW-DF2 relaxation of a held top in our DFT code, with the learned potential PET-MAD choosing the steps, 2 runs (99 atoms): 60 to 93 s each on 16 vCPUs (AMD EPYC, Intel Xeon).", "rev-vdW-DF2 force constants of an adsorbate by finite differences in our DFT code, 3 runs (99 atoms): 621 to 933 s each on 16 vCPUs (AMD EPYC, Intel Xeon)."]}